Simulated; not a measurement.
{"material": "amorphous Ti₀.₆Zr₀.₄O₁.₂₂N₀.₅₂ on 4H-SiC", "family": "amorphous insulators on GaN and silicon carbide", "design": {"channel": "4H-SiC", "host": "Ti", "guest": "Zr", "share": 0.4, "nitrogen": 0.3}, "what": "one cell of amorphous Ti₀.₆Zr₀.₄O₁.₂₂N₀.₅₂", "formula": "Ti23Zr15N20O46", "method": "Quenched from the melt with the learned potential PET-MAD, which also gave the vibrations, and relaxed with its cell in r²SCAN (our DFT code). The gap with vibrations is from one snapshot, so its difference from the gap at rest is noisy. A gap is at Γ. It passes over one filled level for every 20 anions, and up to as many empty ones that are spread over fewer than ten atoms. The optical permittivity is from r²SCAN in VASP.", "check_against_measurements": {"summary": "Barriers for holes were compared with 18 photoemission values from three groups, mostly of simple oxides on GaN. A change of insulator within one group's values was 0.63 eV off, against 1.03 eV for predicting no change, but among the metal oxides alone it was hardly better than predicting no change. Barriers for electrons failed the same check (1.6 eV off, no better than no change), and oxynitrides, the interface's own dipole and the other properties are unchecked.", "properties": {"barrier for holes": {"bar": "missed, with an error in a change of 0.63 eV, where 0.5 was allowed and predicting no change gives 1.03", "least_change_taken_as_resolved": "0.65 eV"}}, "failed": {"barrier for electrons": "an error in a change of 1.63 eV, against a bar of 0.50 and 1.60 for predicting no change"}}, "known_limit": "Against 12 measured cases on GaN and SiC, ten of this method's conduction edges were within about 0.8 eV, as often high as low. MgO's was about 3 eV too low, and that of an oxide of Al and Ti 1.5 eV too high. So a change in the barrier for electrons between insulators was no better than predicting none.", "caveats": ["By our own rule, a cell is partly crystallised if its cations' strongest Bragg peak is over half a perfect crystal's. Glassy ones have 0.15 to 0.4 of it, and some lie between.", "The hybrid's gaps of these glasses can miss those of real films by about 2 eV either way. Silica's is 9.9 eV against a measured 8.9 (Afanas'ev and Stesmans, 2000), and MgO's barriers on GaN are 2.3 eV for holes and 0.1 for electrons, against a measured 1.2 and 2.8 (Supardan and colleagues, 2019)."], "quench_ps": 14.7, "partly_crystallised": false, "density_g_cm3": 4.374, "optical_permittivity_zz": 5.907, "gap_ev": {"r2scan": 2.423, "hse06": 3.33, "dielectric_dependent_pbe0": 3.439, "dielectric_dependent_pbe0_with_vibrations": 3.259}, "cations": {"Ti": {"anions_around": 5.348, "median_bond_angstrom": 1.953}, "Zr": {"anions_around": 6.667, "median_bond_angstrom": 2.171}}, "largest_force_left_ev_angstrom": 0.057, "structure_from_learned_potential": {"lattice_angstrom": [[10.971, 0.0, 0.0], [0.0, 10.971, 0.0], [0.0, 0.0, 10.971]], "sites_fractional": [["Ti", 0.5497, 0.1701, 0.1715], ["O", 0.941, 0.1999, 0.1547], ["O", 0.0922, 0.564, 0.9672], ["Ti", 0.562, 0.1996, 0.8909], ["Zr", 0.3227, 0.2155, 0.6818], ["N", 0.8175, 0.5699, 0.4615], ["N", 0.0382, 0.8847, 0.213], ["Zr", 0.4177, 0.3142, 0.3909], ["N", 0.0363, 0.3596, 0.4513], ["O", 0.8954, 0.7869, 0.9487], ["O", 0.6485, 0.5221, 0.6766], ["O", 0.059, 0.7338, 0.7076], ["O", 0.7946, 0.8933, 0.3401], ["N", 0.1764, 0.8015, 0.9951], ["Zr", 0.8935, 0.0161, 0.2266], ["Ti", 0.0807, 0.1318, 0.7681], ["Zr", 0.8324, 0.2065, 0.0009], ["O", 0.2608, 0.416, 0.4799], ["Ti", 0.0499, 0.416, 0.0436], ["Ti", 0.3278, 0.0567, 0.3604], ["O", 0.4832, 0.9138, 0.6453], ["Ti", 0.8068, 0.1374, 0.6913], ["Ti", 0.5293, 0.0581, 0.5714], ["O", 0.9601, 0.1617, 0.6292], ["N", 0.2426, 0.136, 0.8485], ["O", 0.7195, 0.5738, 0.9639], ["O", 0.5897, 0.7659, 0.8857], ["Zr", 0.1674, 0.5188, 0.3291], ["N", 0.3831, 0.6396, 0.8507], ["O", 0.9169, 0.3629, 0.9679], ["O", 0.3398, 0.4477, 0.268], ["O", 0.8643, 0.015, 0.0349], ["Ti", 0.1993, 0.892, 0.1491], ["Ti", 0.8199, 0.5383, 0.2864], ["N", 0.7062, 0.0608, 0.5553], ["Zr", 0.1253, 0.8023, 0.3828], ["N", 0.4901, 0.9821, 0.4145], ["N", 0.2681, 0.8325, 0.7603], ["Zr", 0.2011, 0.6652, 0.834], ["Ti", 0.1397, 0.8822, 0.6608], ["O", 0.4122, 0.3812, 0.6462], ["Ti", 0.6899, 0.6382, 0.5635], ["Ti", 0.376, 0.5415, 0.5639], ["Zr", 0.7135, 0.2038, 0.3963], ["Zr", 0.6137, 0.9067, 0.2782], ["O", 0.58, 0.2978, 0.2829], ["Ti", 0.7674, 0.7107, 0.0282], ["N", 0.0686, 0.9611, 0.8181], ["N", 0.4963, 0.1639, 0.7324], ["Zr", 0.7993, 0.8942, 0.5325], ["Ti", 0.8832, 0.4112, 0.5225], ["Ti", 0.5622, 0.9152, 0.9902], ["Ti", 0.4434, 0.7852, 0.784], ["N", 0.9084, 0.1361, 0.3814], ["O", 0.4647, 0.6806, 0.6219], ["O", 0.7198, 0.239, 0.7999], ["O", 0.3538, 0.1582, 0.5086], ["N", 0.3825, 0.176, 0.2608], ["N", 0.0735, 0.6334, 0.4581], ["O", 0.1775, 0.3147, 0.0386], ["O", 0.4827, 0.5619, 0.0892], ["O", 0.1652, 0.0665, 0.6293], ["N", 0.1689, 0.6788, 0.2307], ["O", 0.4438, 0.1938, 0.0141], ["N", 0.6911, 0.0882, 0.249], ["O", 0.8182, 0.3622, 0.3371], ["O", 0.562, 0.2429, 0.5054], ["Zr", 0.477, 0.5756, 0.2715], ["N", 0.018, 0.4538, 0.2117], ["O", 0.5413, 0.3771, 0.8591], ["Zr", 0.0459, 0.6976, 0.0985], ["O", 0.413, 0.916, 0.912], ["O", 0.6407, 0.784, 0.4874], ["O", 0.1556, 0.086, 0.3773], ["O", 0.771, 0.2969, 0.58], ["O", 0.3326, 0.6405, 0.4285], ["O", 0.2867, 0.8939, 0.2971], ["O", 0.6363, 0.0389, 0.9179], ["O", 0.6678, 0.822, 0.1075], ["O", 0.6679, 0.5515, 0.2564], ["O", 0.6611, 0.2425, 0.0471], ["O", 0.5075, 0.4877, 0.4485], ["Ti", 0.9715, 0.2942, 0.3039], ["Ti", 0.0361, 0.0768, 0.4884], ["O", 0.9219, 0.1365, 0.8482], ["N", 0.9697, 0.4891, 0.6468], ["O", 0.4971, 0.7556, 0.3025], ["N", 0.2218, 0.0336, 0.0651], ["Ti", 0.1286, 0.4288, 0.6013], ["O", 0.8236, 0.9632, 0.7319], ["Ti", 0.2744, 0.1824, 0.013], ["Ti", 0.9667, 0.6492, 0.588], ["Zr", 0.5983, 0.3439, 0.6718], ["Ti", 0.2345, 0.9448, 0.904], ["N", 0.997, 0.9057, 0.5097], ["O", 0.8102, 0.7324, 0.6356], ["O", 0.246, 0.8549, 0.522], ["O", 0.2307, 0.5534, 0.6702], ["Ti", 0.9086, 0.9469, 0.8791], ["O", 0.5095, 0.9869, 0.1382], ["O", 0.8659, 0.6588, 0.161], ["Zr", 0.5385, 0.5533, 0.9242], ["Zr", 0.4285, 0.8072, 0.4795], ["O", 0.152, 0.3028, 0.7058]]}, "structure_after_r2scan": {"lattice_angstrom": [[11.12, 0.052, 0.083], [0.052, 10.934, -0.017], [0.083, -0.017, 10.886]], "sites_fractional": [["Ti", 0.5527, 0.1695, 0.1702], ["O", 0.9398, 0.1987, 0.1525], ["O", 0.0901, 0.567, 0.9676], ["Ti", 0.5599, 0.1983, 0.8887], ["Zr", 0.3219, 0.2141, 0.6817], ["N", 0.8237, 0.5695, 0.4611], ["N", 0.0376, 0.8818, 0.2158], ["Zr", 0.4182, 0.3138, 0.3947], ["N", 0.0361, 0.3599, 0.4495], ["O", 0.8946, 0.7869, 0.9464], ["O", 0.6465, 0.524, 0.673], ["O", 0.0596, 0.7352, 0.7124], ["O", 0.7952, 0.8914, 0.3391], ["N", 0.1769, 0.8035, 0.9982], ["Zr", 0.893, 0.015, 0.2252], ["Ti", 0.0791, 0.1353, 0.7663], ["Zr", 0.8321, 0.2091, 0.0002], ["O", 0.2592, 0.4145, 0.4812], ["Ti", 0.049, 0.4165, 0.0397], ["Ti", 0.3283, 0.0569, 0.3587], ["O", 0.4808, 0.9131, 0.6456], ["Ti", 0.8082, 0.1392, 0.689], ["Ti", 0.5323, 0.0562, 0.5719], ["O", 0.9618, 0.1632, 0.6268], ["N", 0.2417, 0.1341, 0.8488], ["O", 0.7169, 0.5765, 0.9628], ["O", 0.5821, 0.764, 0.8808], ["Zr", 0.1683, 0.5115, 0.3286], ["N", 0.38, 0.6396, 0.8525], ["O", 0.9145, 0.3663, 0.969], ["O", 0.3397, 0.4452, 0.2678], ["O", 0.8634, 0.0158, 0.0324], ["Ti", 0.1973, 0.8971, 0.1489], ["Ti", 0.8142, 0.5358, 0.2872], ["N", 0.7071, 0.0606, 0.5567], ["Zr", 0.1298, 0.7994, 0.3847], ["N", 0.4897, 0.9827, 0.4149], ["N", 0.2662, 0.834, 0.7608], ["Zr", 0.2006, 0.6661, 0.8378], ["Ti", 0.1375, 0.8825, 0.6627], ["O", 0.4116, 0.3806, 0.6449], ["Ti", 0.6978, 0.6408, 0.5641], ["Ti", 0.3735, 0.5424, 0.5655], ["Zr", 0.7129, 0.2052, 0.3952], ["Zr", 0.6158, 0.9047, 0.278], ["O", 0.5798, 0.2967, 0.2833], ["Ti", 0.7719, 0.7082, 0.0311], ["N", 0.0693, 0.9648, 0.8192], ["N", 0.4936, 0.1641, 0.7321], ["Zr", 0.8026, 0.8949, 0.5321], ["Ti", 0.8861, 0.4113, 0.5242], ["Ti", 0.5586, 0.9125, 0.9873], ["Ti", 0.4394, 0.7855, 0.7839], ["N", 0.9093, 0.1349, 0.3803], ["O", 0.4585, 0.6804, 0.6217], ["O", 0.7168, 0.2373, 0.7971], ["O", 0.3531, 0.1581, 0.5073], ["N", 0.3856, 0.1755, 0.2611], ["N", 0.0807, 0.6313, 0.4646], ["O", 0.1784, 0.317, 0.0346], ["O", 0.4835, 0.5653, 0.0909], ["O", 0.163, 0.0669, 0.6278], ["N", 0.1688, 0.6734, 0.2333], ["O", 0.4438, 0.1945, 0.0141], ["N", 0.6939, 0.0874, 0.2478], ["O", 0.8187, 0.3618, 0.3355], ["O", 0.5624, 0.2406, 0.5071], ["Zr", 0.4737, 0.5761, 0.274], ["N", 0.0211, 0.4489, 0.2094], ["O", 0.5417, 0.3793, 0.8578], ["Zr", 0.0471, 0.6986, 0.1055], ["O", 0.4089, 0.916, 0.9152], ["O", 0.6452, 0.7836, 0.4908], ["O", 0.1576, 0.0897, 0.3747], ["O", 0.7709, 0.2982, 0.5782], ["O", 0.3337, 0.6399, 0.4268], ["O", 0.2867, 0.892, 0.2948], ["O", 0.6312, 0.0355, 0.9145], ["O", 0.6681, 0.8198, 0.1044], ["O", 0.6645, 0.5533, 0.2629], ["O", 0.6603, 0.2403, 0.0447], ["O", 0.5029, 0.4841, 0.4479], ["Ti", 0.971, 0.2936, 0.3009], ["Ti", 0.0377, 0.076, 0.4856], ["O", 0.9211, 0.1405, 0.8454], ["N", 0.9696, 0.4885, 0.6506], ["O", 0.5008, 0.7558, 0.3069], ["N", 0.2183, 0.0383, 0.0663], ["Ti", 0.1286, 0.4298, 0.6019], ["O", 0.8277, 0.9646, 0.7296], ["Ti", 0.2759, 0.1846, 0.0111], ["Ti", 0.971, 0.6493, 0.5918], ["Zr", 0.5974, 0.3461, 0.6712], ["Ti", 0.2332, 0.9468, 0.9023], ["N", 0.0003, 0.9042, 0.5103], ["O", 0.8154, 0.7334, 0.6363], ["O", 0.2468, 0.8568, 0.5227], ["O", 0.229, 0.5523, 0.6716], ["Ti", 0.9094, 0.9461, 0.878], ["O", 0.5137, 0.9868, 0.1392], ["O", 0.8678, 0.6539, 0.1622], ["Zr", 0.5378, 0.5576, 0.9237], ["Zr", 0.4261, 0.8087, 0.481], ["O", 0.1523, 0.3032, 0.707]]}, "run_times": ["r²SCAN and HSE06 on the channel's crystal in our DFT code (8 atoms): 8 s on 16 vCPUs (Intel Xeon).", "melt, quench and vibrations of the glass with PET-MAD, 6 runs (104 atoms): 2,032 to 2,480 s each on 4 vCPUs (AMD EPYC).", "r²SCAN relaxation of the glass in our DFT code, 6 runs (104 atoms): 217 to 695 s each on 16 vCPUs (Intel Xeon).", "levels of the glass in our DFT code, once with HSE06 and twice with dielectric-dependent PBE0, 6 runs (104 atoms): 443 to 701 s each on 16 vCPUs (Intel Xeon).", "melt and quench of the insulator on the channel with PET-MAD, 10 runs (280 atoms): 1,261 to 2,161 s each on 16 vCPUs (AMD EPYC).", "r²SCAN relaxation of the stack in our DFT code, 10 runs (376 atoms): 255 to 685 s each on 16 vCPUs (Intel Xeon)."]}